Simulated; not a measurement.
{"reaction": "[Co(H₂O)₆]²⁺ + C₄H₄O₅²⁻ ⇌ [Co(C₄H₄O₅)(H₂O)₃] + 3 H₂O", "what": "Binding of C₄H₄O₅²⁻, to give Co(II) with 1 × L-malate, at a net charge of 0", "ligand": {"name": "L-malate", "as_a_neutral_molecule": "C₄H₆O₅", "SMILES_without_its_movable_protons,_and_with_its_donors_numbered": "[O-:1][C@@H](CC([O-:4])=[O:5])C([O-:2])=[O:3]"}, "about": "An equilibrium in water at 25 °C and infinite dilution, of the sort that decides what wet etches, cleans and polishes dissolve and keep in solution. A complex here has one central atom, and is given in its lowest form found, with whatever number of bound waters that has. Ions and ligands are crossed to fill series, so many of these species would really precipitate, polymerise or react further, or form too slowly to be seen, and none of that is considered.", "series": ["Binding of C₄H₄O₅²⁻, to give M(II) with 1 × L-malate, at a net charge of 0", "Binding of L, with a charge of −2, to give Co(II) with 1 × L, at a net charge of 0", "Binding of C₄H₄O₅²⁻, to give Co(II) with n × L-malate, at a net charge of +2 − 2n"], "method": {"solvent": "There are two models of the water, both inside a continuum. The fuller one gives each solute 12 explicit outer waters, beyond any that are bound to its centre. The other has no outer waters. The continuum has no hydrogen bonds, and hydrates small or highly charged ions too weakly, so without outer waters a reaction that neutralises charge is often too favourable by many powers of ten.", "structures": "The learned potential OrbMol-v2, with a cheap continuum and corrections from DFT, searched the number of bound waters, the donors, the protons' places, the shape and the conformation. The lowest forms were then relaxed in B3LYP-D4 by PySCF, in C-PCM water with SMD's radii, with def2-SVP on H to F, def2-TZVP on heavier atoms (less the main groups' f functions), and diffuse functions on N, chalcogens and halogens. They were ranked by their free energy in ωB97M-V, the main method, less 8 kJ/mol for each bound water, which is our estimate of its gain from outer waters. The lowest was given outer waters, as were any close second and any likely form with one or two more bound waters, which may last only among outer ones. The lowest of those was then taken, by that method and the potential's vibrations, or by DFT's own where those were in doubt. It's used in every method. The model with no outer waters uses the form from which that cluster was begun, which needn't be its own lowest. Except under its clusters, a species is described below as it is with no outer waters.", "outer_waters": "The learned potential searched about 250 arrangements of the outer waters on that form, and B3LYP-D4 relaxed the whole of the likeliest cluster in which the solute keeps its protons and ligands. Its vibrations are from one-sided differences of DFT's forces, less the potential's estimate of their anharmonic error. A solute X has the chemical potential of X(H₂O)₁₂, less that of (H₂O)₁₂ at a twelfth of the liquid's concentration. One minimum so stands for the liquid's many arrangements. Bound waters may come off as it relaxes, which leaves more than 12 outer ones, and those further ones are subtracted at water's own chemical potential. The solute's conformation isn't searched again among the waters, so it may keep an inner hydrogen bond that they would really open. A free ligand, or an ion with only water's ligands, usually has the mean of two or three independent searches. Any CCSD(T) value with outer waters is ωB97M-V's, plus what CCSD(T) changes in the reaction without them, in which each proton is for this counted as H₃O⁺ less H₂O. There is none if a species has another form among the waters.", "free_energies": "All methods share the terms for nuclear motion: a rigid rotor with B3LYP-D4's unscaled harmonic vibrations, from differences of its forces, with Grimme's free-rotor entropy for modes under about 100 cm⁻¹. Small imaginary wavenumbers, which waters' nearly free turns often give, count as real. The terms include the spin's multiplicity and the symmetry number, which for a complex and its clusters is that of its donors on the nearest ideal polyhedron, halved if it's chiral and its ligand isn't. A linear complex has the whole molecule's, if that is larger. Other forms, conformers and orbital degeneracy aren't counted. Solutes are at 1 mol/L, and water is the pure liquid.", "energies": "Final energies are single points by PySCF, in the def2-TZVPD basis with density fitting, in SMD's continuum of water at 25 °C, with SMD18's radii for Br and I and at least 2 Å for each metal. Elements past Kr have def2's scalar-relativistic core potentials, and there is no other relativity, no spin–orbit coupling and no counterpoise correction. The second continuum is C-PCM, with 1.2 times the van der Waals radii (1.32 Å for H, and at least 2.4 Å for metals) and no surface tensions. The values in a vacuum are on the same structures. There most ions with two or more negative charges don't bind their last electrons, which only the basis holds in. Open shells are unrestricted. Several fillings of the centre's open shell were tried where its levels lie close.", "water": "With outer waters, a water molecule's chemical potential is the step from (H₂O)₁₂ to (H₂O)₁₃, by the means of about 16 searches of each. Without them, it's that of one molecule in the continuum, at 55.34 mol/L.", "properties": "Charges, spins and Wiberg's bond orders are of ωB97M-V's orbitals in SMD, in intrinsic atomic orbitals that are built on the free atoms' Hartree–Fock orbitals. The frontier levels are that calculation's too, where the lowest empty one is often a diffuse state, and the dipole is about the centre of mass.", "tests": "Of 464 species that were searched again with twice the starts, 13 came out over 14 kJ/mol lower with outer waters, which is 2.5 powers of ten in a constant, and 13 as much higher. The largest fall was 25 kJ/mol. Of 925 searches of outer waters on ions that had several, 1 ended over 25 kJ/mol above their middle one, or the lower of two. Such a stray is left out, but wouldn't be noticed in a complex with a ligand, which nearly always has only one. In 189 reactions with no outer waters, ωB97M-V/def2-QZVPPD was 2.9 kJ/mol from the main method on average (4.2% of their free energies' mean size). In 189 reactions with no outer waters, ωB97M-V by Psi4 was 0.9 kJ/mol from the main method on average (1.3% of their free energies' mean size).", "runs": "The runs below include those on rival forms, whose warnings needn't apply to the forms that are used."}, "results": [{"model": "with 12 outer waters", "equation": "[Co(H₂O)₆]²⁺ + C₄H₄O₅²⁻ ⇌ [Co(C₄H₄O₅)(H₂O)₃] + 3 H₂O", "known_error": "Against 553 binding constants that were measured, or follow from measured constants, ωB97M-V's values with 12 outer waters were 2.5 powers of ten off on average (50% of their mean size), with a mean error of +1.8. The other methods' average misses were: PBE0-D3(BJ) 3.3, r²SCAN-D4 2.9, CCSD(T) 2.5 (on 131). Between like-charged cases that differ only in the ion or the ligand, the 2741 changes were off by 67% of their measured mean size, and 92% of the 1754 of a power of ten or more had the right sign. Within one oxidation state, the 2708 changes were off by 67% of their measured mean size, and 92% of the 1736 of a power of ten or more had the right sign. The check of ωB97M-V, whose marks were 2 powers of ten, 50% and 85%, was missed. For the 80 with a ligand that we class, like this one, as binding by three or more donors, the mean error was +6.2, with a standard deviation of 4.0. For the 77 with this case's charges, the mean error was +2.1, with a standard deviation of 2.1. For the 52 with this ion, the mean error was +2.8, with a standard deviation of 2.4. Too few have this ligand to give an error for those.", "scatter": "Independent searches of one solute's outer waters scatter by about 6 kJ/mol, which here is a standard deviation of about 1.3 in the value.", "log₁₀ K of binding": {"ωB97M-V": 6.7, "PBE0-D3(BJ)": 8.7, "r²SCAN-D4": 8.6}, "agreement": "The 3 methods agree in sign, and span 2.0, or 30% of ωB97M-V's value. They share the structures and the model of the water, whose errors aren't in that spread."}, {"model": "with no outer waters", "equation": "[Co(H₂O)₆]²⁺ + C₄H₄O₅²⁻ ⇌ [Co(C₄H₄O₅)(H₂O)₃] + 3 H₂O", "known_error": "Against 553 binding constants that were measured, or follow from measured constants, ωB97M-V's values with no outer waters were 9.3 powers of ten off on average (185% of their mean size), with a mean error of +9.3. The other methods' average misses were: PBE0-D3(BJ) 10.0, r²SCAN-D4 10.1, LC-ωPBE-D3(BJ) 10.4, CCSD(T) 9.1 (on 188). Between like-charged cases that differ only in the ion or the ligand, the 2741 changes were off by 121% of their measured mean size, and 93% of the 1754 of a power of ten or more had the right sign. Within one oxidation state, the 2708 changes were off by 120% of their measured mean size, and 93% of the 1736 of a power of ten or more had the right sign. The check of ωB97M-V, whose marks were 2 powers of ten, 50% and 85%, was missed. For the 80 with a ligand that we class, like this one, as binding by three or more donors, the mean error was +16.8, with a standard deviation of 9.9. For the 77 with this case's charges, the mean error was +10.2, with a standard deviation of 3.4. For the 52 with this ion, the mean error was +7.8, with a standard deviation of 5.1. Too few have this ligand to give an error for those.", "log₁₀ K of binding": {"ωB97M-V": 13.9, "PBE0-D3(BJ)": 13.6, "r²SCAN-D4": 14.0, "LC-ωPBE-D3(BJ)": 14.8}, "agreement": "The 4 methods agree in sign, and span 1.2, or 9% of ωB97M-V's value. They share the structures and the model of the water, whose errors aren't in that spread.", "in_another_continuum": {"ωB97M-V in C-PCM": 19.5}}], "free_energy's_parts_kJ_per_mol": {"ωB97M-V energy in a vacuum": -1423.2, "ωB97M-V SMD solvation": 1378.4, "B3LYP-D4 nuclear motion, with spin and symmetry": -34.5, "total with no outer waters": -79.3, "ωB97M-V change to the model with outer waters": 40.9, "total with 12 outer waters": -38.4}, "species": [{"species": "[Co(H₂O)₆]²⁺", "spin": "quartet", "spins_tried": ["quartet"], "ωB97M-V_⟨S²⟩": 3.754, "coordination_number": 6, "shape": "octahedral", "bonds_to_the_centre": [{"donor": "H₂O", "B3LYP-D4_lengths_Å": [2.112, 2.113, 2.113, 2.126, 2.126, 2.126], "ωB97M-V_bond_orders": [0.16, 0.16, 0.16, 0.16, 0.16, 0.16]}], "ωB97M-V_charges_e": {"Co": 1.44, "H₂O, on average": 0.09}, "ωB97M-V_spin_on_the_centre": 2.8, "most_positive_proton": {"on": "O", "ωB97M-V_charge_e": 0.436, "B3LYP-D4_bond_length_Å": 0.971}, "ωB97M-V_levels_eV": {"highest filled": -10.672, "lowest empty": 0.311}, "ωB97M-V_dipole_D": 8.37, "ωB97M-V_SMD_solvation_energy_kJ_per_mol": -928.8, "B3LYP-D4_zero_point_energy_kJ_per_mol": 384.8, "B3LYP-D4_symmetric_stretch_of_the_bonds_to_the_centre_cm⁻¹": 346, "symmetry_number": 24, "searched": {"relaxations by the learned potential": 396, "constitutions ranked by DFT": 13, "forms that DFT began to relax": 12}, "other_forms": [{"form": "[Co(H₂O)₅]²⁺", "spin": "quartet", "shape": "trigonal bipyramidal", "donors": {"H₂O": 5}, "free_energy_above_it_with_no_outer_waters_kJ_per_mol": {"ωB97M-V": 27.5, "PBE0-D3(BJ)": 23.6, "r²SCAN-D4": 29.8, "LC-ωPBE-D3(BJ)": 21.7}}], "its_clusters_with_outer_waters": [{"hydrogen_bonds_given_to_the_outer_waters": 12, "hydrogen_bonds_taken_from_them": 6, "ωB97M-V_charge_on_them_e": 0.52, "B3LYP-D4_bonds_to_the_centre_Å": {"H₂O": [2.138, 2.142, 2.143, 2.153, 2.156, 2.156]}, "ωB97M-V_chemical_potential_less_that_with_no_outer_waters_kJ_per_mol": -12.3}, {"hydrogen_bonds_given_to_the_outer_waters": 12, "hydrogen_bonds_taken_from_them": 3, "ωB97M-V_charge_on_them_e": 0.63, "B3LYP-D4_bonds_to_the_centre_Å": {"H₂O": [2.072, 2.134, 2.137, 2.148, 2.15, 2.172]}, "ωB97M-V_chemical_potential_less_that_with_no_outer_waters_kJ_per_mol": -23.4}, {"hydrogen_bonds_given_to_the_outer_waters": 12, "hydrogen_bonds_taken_from_them": 4, "ωB97M-V_charge_on_them_e": 0.59, "B3LYP-D4_bonds_to_the_centre_Å": {"H₂O": [2.073, 2.13, 2.151, 2.156, 2.162, 2.167]}, "ωB97M-V_chemical_potential_less_that_with_no_outer_waters_kJ_per_mol": -14.9}]}, {"species": "C₄H₄O₅²⁻", "spin": "singlet", "the_ligands'_movable_protons_are_on": {"alcohol O": 1}, "most_positive_proton": {"on": "O", "ωB97M-V_charge_e": 0.385, "B3LYP-D4_bond_length_Å": 0.98}, "ωB97M-V_most_negative_donor's_charge_e": -0.79, "ωB97M-V_levels_eV": {"highest filled": -9.308, "lowest empty": 1.09}, "ωB97M-V_dipole_D": 3.15, "ωB97M-V_SMD_solvation_energy_kJ_per_mol": -828.4, "B3LYP-D4_zero_point_energy_kJ_per_mol": 221.4, "symmetry_number": 1, "searched": {"relaxations by the learned potential": 220, "constitutions ranked by DFT": 3, "forms that DFT began to relax": 3}, "its_clusters_with_outer_waters": [{"hydrogen_bonds_given_to_the_outer_waters": 0, "hydrogen_bonds_taken_from_them": 8, "ωB97M-V_charge_on_them_e": -0.61, "ωB97M-V_chemical_potential_less_that_with_no_outer_waters_kJ_per_mol": -26.5}, {"hydrogen_bonds_given_to_the_outer_waters": 0, "hydrogen_bonds_taken_from_them": 10, "ωB97M-V_charge_on_them_e": -0.67, "ωB97M-V_chemical_potential_less_that_with_no_outer_waters_kJ_per_mol": -29.2}, {"hydrogen_bonds_given_to_the_outer_waters": 0, "hydrogen_bonds_taken_from_them": 8, "ωB97M-V_charge_on_them_e": -0.6, "ωB97M-V_chemical_potential_less_that_with_no_outer_waters_kJ_per_mol": -18.8}]}, {"species": "[Co(C₄H₄O₅)(H₂O)₃]", "spin": "quartet", "spins_tried": ["quartet"], "ωB97M-V_⟨S²⟩": 3.755, "coordination_number": 6, "shape": "octahedral", "opposite_each_other": ["H₂O and alcohol OH of C₄H₄O₅", "H₂O and carboxyl O (like atom 2) of C₄H₄O₅", "H₂O and carboxyl O (like atom 4) of C₄H₄O₅"], "bonds_to_the_centre": [{"donor": "carboxyl O (like atom 4) of C₄H₄O₅", "B3LYP-D4_lengths_Å": [2.047], "ωB97M-V_bond_orders": [0.2]}, {"donor": "carboxyl O (like atom 2) of C₄H₄O₅", "B3LYP-D4_lengths_Å": [2.063], "ωB97M-V_bond_orders": [0.2]}, {"donor": "alcohol OH of C₄H₄O₅", "B3LYP-D4_lengths_Å": [2.172], "ωB97M-V_bond_orders": [0.13]}, {"donor": "H₂O", "B3LYP-D4_lengths_Å": [2.112, 2.125, 2.179], "ωB97M-V_bond_orders": [0.16, 0.15, 0.13]}], "ωB97M-V_charges_e": {"Co": 1.41, "C₄H₄O₅": -1.66, "H₂O, on average": 0.08}, "ωB97M-V_spin_on_the_centre": 2.78, "the_ligands'_movable_protons_are_on": {"alcohol O, bound to the centre": 1}, "most_positive_proton": {"on": "O", "ωB97M-V_charge_e": 0.435, "B3LYP-D4_bond_length_Å": 0.971}, "ωB97M-V_levels_eV": {"highest filled": -9.625, "lowest empty": 0.552}, "ωB97M-V_dipole_D": 23.41, "ωB97M-V_SMD_solvation_energy_kJ_per_mol": -286.5, "B3LYP-D4_zero_point_energy_kJ_per_mol": 422.2, "symmetry_number": 1, "searched": {"relaxations by the learned potential": 264, "constitutions ranked by DFT": 32, "forms that DFT began to relax": 9}, "other_forms": [{"form": "[Co(C₄H₄O₅)(H₂O)₅]", "spin": "quartet", "shape": "octahedral", "donors": {"carboxyl O (like atom 4) of C₄H₄O₅": 1, "H₂O": 5}, "the_ligands'_movable_protons_are_on": {"alcohol O": 1}, "free_energy_above_it_with_no_outer_waters_kJ_per_mol": {"ωB97M-V": 12.6, "PBE0-D3(BJ)": 10.1, "r²SCAN-D4": 4.6, "LC-ωPBE-D3(BJ)": 21.3}}, {"form": "[Co(C₄H₄O₅)(H₂O)₄]", "spin": "quartet", "shape": "octahedral", "donors": {"carboxyl O (like atom 4) of C₄H₄O₅": 1, "carboxyl O (like atom 2) of C₄H₄O₅": 1, "H₂O": 4}, "the_ligands'_movable_protons_are_on": {"alcohol O": 1}, "free_energy_above_it_with_no_outer_waters_kJ_per_mol": {"ωB97M-V": 20.3, "PBE0-D3(BJ)": 21.1, "r²SCAN-D4": 16.1, "LC-ωPBE-D3(BJ)": 28.7}}], "B3LYP-D4_harmonic_wavenumbers_cm⁻¹": "51i 43 60 64 80 88 110 116 126 139 167 181 190 216 230 256 275 300 314 327 363 372 386 402 416 492 524 542 546 560 568 605 691 709 839 868 904 961 1031 1082 1187 1223 1313 1335 1368 1382 1413 1428 1570 1578 1582 1591 1638 3065 3106 3120 3752 3752 3753 3760 3826 3829 3830", "B3LYP-D4_atoms_Å": "Co 0.000 0.000 0.000; O -0.039 2.160 0.229; C 0.260 2.638 -1.095; C 1.777 2.652 -1.273; C 2.534 1.333 -1.080; O 1.916 0.294 -0.658; O 3.754 1.336 -1.340; C -0.450 1.770 -2.157; O -0.844 0.612 -1.780; O -0.584 2.233 -3.302; H -0.114 3.666 -1.200; H 2.206 3.371 -0.557; H 2.016 3.035 -2.275; O 0.574 -0.228 2.019; O 0.117 -2.070 -0.464; O -2.017 -0.459 0.686; H -0.922 2.467 0.490; H -0.058 -0.636 2.633; H 0.895 0.573 2.464; H -0.455 -2.657 0.055; H 1.006 -2.457 -0.411; H -2.681 -0.137 0.054; H -2.252 -0.039 1.529", "forms_compared_with_outer_waters": {"about": "Each is from its own search, and as DFT left it. Their free energies are by ωB97M-V and the learned potential's vibrations, and are unsure by about 10 kJ/mol. ", "forms": [{"form": "[Co(C₄H₄O₅)(H₂O)₃]", "spin": "quartet", "shape": "octahedral", "donors": {"alcohol OH of C₄H₄O₅": 1, "carboxyl O (like atom 4) of C₄H₄O₅": 1, "carboxyl O (like atom 2) of C₄H₄O₅": 1, "H₂O": 3}, "the_ligands'_movable_protons_are_on": {"alcohol O, bound to the centre": 1}, "free_energy_kJ_per_mol": 0}, {"form": "[Co(C₄H₄O₅)(H₂O)₅]", "spin": "quartet", "shape": "octahedral", "donors": {"carboxyl O (like atom 4) of C₄H₄O₅": 1, "H₂O": 5}, "the_ligands'_movable_protons_are_on": {"alcohol O": 1}, "free_energy_kJ_per_mol": 7}]}, "its_clusters_with_outer_waters": [{"hydrogen_bonds_given_to_the_outer_waters": 7, "hydrogen_bonds_taken_from_them": 7, "ωB97M-V_charge_on_them_e": 0.06, "B3LYP-D4_bonds_to_the_centre_Å": {"carboxyl O (like atom 2) of C₄H₄O₅": [2.075], "carboxyl O (like atom 4) of C₄H₄O₅": [2.086], "alcohol OH of C₄H₄O₅": [2.138], "H₂O": [2.133, 2.134, 2.185]}, "ωB97M-V_chemical_potential_less_that_with_no_outer_waters_kJ_per_mol": -27.9}], "the_first_cluster's_B3LYP-D4_atoms_Å": "Co 0.000 0.000 0.000; O -0.539 2.027 -0.412; C -0.205 2.236 -1.785; C 1.287 2.556 -1.897; C 2.287 1.538 -1.348; O 1.916 0.658 -0.496; O 3.474 1.640 -1.734; C -0.580 0.994 -2.617; O -0.501 -0.126 -2.009; O -0.924 1.131 -3.807; H -0.774 3.091 -2.176; H 1.477 3.493 -1.347; H 1.541 2.754 -2.948; O 0.195 0.424 2.082; O 0.754 -1.984 0.205; O -2.011 -0.758 0.394; H -1.518 2.186 -0.262; H 0.583 -0.358 2.531; H 0.852 1.155 2.252; H 0.028 -2.650 0.138; H 1.163 -2.090 1.100; H -2.660 -0.477 -0.303; H -2.346 -0.348 1.222; O 3.576 0.031 1.570; H 3.080 0.173 0.726; H 4.485 -0.251 1.305; O -2.488 0.931 2.516; H -1.510 0.861 2.601; H -2.852 0.790 3.403; O 6.013 -0.806 0.598; H 6.224 -1.718 0.846; H 5.619 -0.868 -0.315; O -3.859 0.115 -1.406; H -3.635 -0.138 -2.342; H -4.750 -0.232 -1.247; O 1.851 -1.718 2.651; H 2.617 -1.155 2.357; H 2.192 -2.350 3.301; O -3.107 2.335 0.122; H -3.052 1.922 1.010; H -3.476 1.631 -0.456; O -3.115 -0.660 -3.908; H -2.370 -0.032 -4.045; H -2.657 -1.486 -3.638; O 2.177 2.203 2.500; H 2.316 2.438 3.430; H 2.868 1.532 2.293; O 4.783 -0.781 -1.809; H 4.028 -1.415 -1.796; H 4.350 0.106 -1.761; O -1.314 -2.584 -2.888; H -0.934 -1.715 -2.617; H -1.500 -3.026 -2.036; O -1.557 -3.382 -0.149; H -1.941 -2.538 0.187; H -1.911 -4.090 0.410; O 2.582 -2.478 -1.827; H 1.947 -2.318 -1.091; H 2.778 -3.426 -1.787"}], "run_times": ["a search by a learned potential (OrbMol-v2, with a cheap continuum), with single points by B3LYP-D4 in C-PCM water in PySCF, 3 runs (3 to 22 atoms): 18 to 286 s each on 8 vCPUs (AMD EPYC).", "relaxation of the likeliest forms by B3LYP-D4 in C-PCM water, in PySCF, 2 runs (22 atoms): 819 to 1,046 s each on 8 vCPUs (AMD EPYC, Intel Xeon).", "a search by a learned potential (OrbMol-v2, with a cheap continuum), with single points and forces by B3LYP-D4 in C-PCM water in PySCF (22 atoms): 264 s on 8 vCPUs (AMD EPYC).", "relaxation of the likeliest forms by B3LYP-D4 in C-PCM water, in PySCF, 2 runs (3 to 13 atoms): 17 to 123 s each on 4 vCPUs (AMD EPYC).", "vibrations by B3LYP-D4 in C-PCM water, in PySCF, 2 runs (3 to 13 atoms): 5 to 327 s each on 4 vCPUs (AMD EPYC).", "def2-TZVPD single points in PySCF, in four functionals in SMD water, and in ωB97M-V also in C-PCM and a vacuum, 9 runs (3 to 23 atoms): 11 to 1,624 s each on 4 vCPUs (AMD EPYC).", "vibrations by B3LYP-D4 in C-PCM water, in PySCF, 4 runs (16 to 26 atoms): 251 to 1,702 s each on 16 vCPUs (AMD EPYC, Intel Xeon).", "a search of outer waters by a learned potential (OrbMol-v2, with a cheap continuum), 8 runs (49 to 65 atoms): 898 to 1,871 s each on 32 vCPUs (AMD EPYC, Intel Xeon).", "relaxation with outer waters by B3LYP-D4 in C-PCM water, in PySCF, 6 runs (49 to 55 atoms): 631 to 1,806 s each on 16 vCPUs (AMD EPYC, Intel Xeon).", "vibrations with outer waters by B3LYP-D4 in C-PCM water, in PySCF, 20 runs (49 to 59 atoms): 943 to 2,960 s each on 32 vCPUs (AMD EPYC, Intel Xeon).", "def2-TZVPD single points in PySCF, in three functionals in SMD water, 6 runs (49 to 55 atoms): 929 to 1,709 s each on 16 vCPUs (AMD EPYC, Intel Xeon).", "a search by a learned potential (OrbMol-v2, with a cheap continuum), with single points by B3LYP-D4 in C-PCM water in PySCF (13 atoms): 95 s on 16 vCPUs (AMD EPYC).", "a search by a learned potential (OrbMol-v2, with a cheap continuum), with single points and forces by B3LYP-D4 in C-PCM water in PySCF (29 atoms): 2,071 s on 16 vCPUs (Intel Xeon).", "relaxation of the likeliest forms by B3LYP-D4 in C-PCM water, in PySCF (29 atoms): 3,188 s on 16 vCPUs (AMD EPYC).", "def2-TZVPD single points in PySCF, in four functionals in SMD water, and in ωB97M-V also in C-PCM and a vacuum, 3 runs (26 to 29 atoms): 1,232 to 1,470 s each on 8 vCPUs (AMD EPYC, Intel Xeon).", "vibrations by B3LYP-D4 in C-PCM water, in PySCF (29 atoms): 1,316 s on 32 vCPUs (AMD EPYC).", "relaxation with outer waters by B3LYP-D4 in C-PCM water, in PySCF, 2 runs (59 to 65 atoms): 1,333 to 3,235 s each on 32 vCPUs (AMD EPYC, Intel Xeon).", "def2-TZVPD single points in PySCF, in three functionals in SMD water, 2 runs (59 to 65 atoms): 1,506 to 2,119 s each on 32 vCPUs (AMD EPYC)."]}